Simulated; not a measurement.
{"formula": "CsCaCl3", "space_group": "Pm-3m", "property": "the band gap in LAK, TASK, mTASK or HLE17, semilocal stand-ins for a hybrid", "method": {"name": "a meta-GGA made for gaps, starting from the crystal as relaxed in r²SCAN+rVV10", "program": "VASP 6.6.1", "settings": {"functional": "mTASK"}, "run_in": "mTASK", "in_general": "Each meta-GGA is self-consistent on the ground state's structure and magnetic order, without spin–orbit coupling. Against measured gaps, our mean signed errors for s–p semiconductors and for insulators over 4.5 eV were: TASK +0.1 and −0.5 eV, mTASK +0.4 and +0.5, LAK −0.2 and −2.4, HLE17 −0.3 and −1.7, and r²SCAN −0.6 and −2.5. All were low for oxides with empty d shells, and TASK averaged −0.7 in oxides and fluorides. VASP gives the levels, and our own scripts find the band edges. Any check in GPAW calls Libxc through a wrapper of our own for LAK and HLE17, and makes some of its PAW files afresh."}, "values": {"band_gap_in_mTASK_in_eV": 8.18, "excess_of_the_least_direct_gap_over_the_band_gap_in_mTASK_in_eV": 0.19}, "structure": {"cell": {"a": 5.367}, "sites": [["Cs", "1a", 0, 0, 0], ["Ca", "1b", 0.5, 0.5, 0.5], ["Cl", "3c", 0, 0.5, 0.5]], "relaxed_in": "r²SCAN+rVV10", "starting_structure": "the ideal cubic perovskite, at the Materials Project's calculated volume"}, "notes_on_the_results": {"notes": ["Band gap in mTASK, by VASP, on the structure that r²SCAN+rVV10 gave: 8.18 eV, indirect, from R to Γ. The least direct gap is 8.37 eV, at Γ.", "Band gap in r²SCAN+rVV10 itself, by our DFT code in the ground state: 6.11 eV, indirect, from R to Γ."]}, "run_times": {"this_calculation": ["VASP, mTASK ground state and band-edge search (5 atoms, 54 k-points): 69 s on 16 vCPUs (AMD EPYC)."]}}